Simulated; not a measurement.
{"formula": "Na2MnNpCl8", "space_group": "P2/m", "property": "effective masses", "method": {"name": "r²SCAN+U+rVV10 without spin–orbit coupling or phonons, as the bare bands' conductivity masses, averaged over each edge's carriers at 300 K", "program": "The DFT code and BoltzTraP2 26.3.1", "known_error": "We have no test on magnets or on bands as narrow as its electrons', whose masses depend strongly on the functional and the U, and whose real carriers often hop as small polarons."}, "notes": ["A carrier's mass is the harmonic mean over directions.", "The distance to the next band is the least at one k-point, among the states within 0.1 eV of the edge.", "A density-of-states mass is that of one band with both spins which would hold as many carriers.", "The moments are held in their order, which a real crystal may have lost at 300 K. Another order, even of nearly the same energy, can halve or double a heavy mass.", "Values are capped at 50 mₑ. A heavier mass is only rough, and the interpolation's noise can make it far too light.", "These masses can depend strongly on the U, and with the same U two codes differed by a quarter in one of our tests. Real carriers in such a crystal may hop as small polarons, which are left out.", "In reality an actinide's 5f bands are much changed by spin–orbit coupling and by correlation, which are left out, so the figures for any edge that is made of them are only a rough guide.", "Coordinates of k are in the reciprocal axes of the conventional cell.", "The remaining notes are on the crystal's structure and ground state.", "A partly filled 5f shell has several states in r²SCAN, and a calculation can end in one that is up to 0.1 eV per atom above the lowest, with another gap and another ranking of the magnetic orders.", "The ground state's moments on neptunium are the spins alone, without the orbital moments that spin–orbit coupling brings. The real moments on neptunium, and their order, may be quite different, or they may vanish.", "r²SCAN puts the filled 5f levels of neptunium too high and the empty ones too low, so the real gap may be much wider than r²SCAN's, as it was by 1.5 to 2 eV in our tests of three dioxides.", "r²SCAN+U+rVV10 can choose the wrong magnetic order, or give one to a crystal that really has none."], "caution": "Some of these results are doubtful; see the notes after them.", "structure": {"cell": {"a": 6.079, "b": 7.965, "c": 6.397, "beta": 93.34}, "sites": [["Na", "2i", 0, 0.2325, 0], ["Mn", "1g", 0.5, 0, 0.5], ["Np", "1h", 0.5, 0.5, 0.5], ["Cl", "2m", 0.2591, 0, 0.1916], ["Cl", "2n", 0.245, 0.5, 0.1618], ["Cl", "4o", 0.2689, 0.2544, 0.6526]], "relaxed_in": "r²SCAN+U+rVV10 (U = 1.7 eV on Mn)", "starting_structure": "a calculated one from the Alexandria database"}, "values": {"electron_mass_mₑ": 23, "electron_masses_by_direction_mₑ": {"along b": 12, "along [101]": 23, "at 2° from [10−1]": "over 50"}, "electron_density_of_states_mass_mₑ": 8.6, "effective_density_of_conduction_states_at_300_K_per_cm3": 6.3e+20, "conduction_bottom_at": "zone-boundary point k = (0, 0.5, 0)", "distance_to_the_next_conduction_band_of_its_spin_eV": 0.0, "distance_to_the_conduction_bottom_of_the_other_spin_eV": 0.57, "hole_mass_mₑ": 1.9, "hole_masses_by_direction_mₑ": {"along b": 1.2, "along [101]": 1.4, "at 2° from [10−1]": "over 50"}, "hole_density_of_states_mass_mₑ": 2.7, "effective_density_of_valence_states_at_300_K_per_cm3": 1.1e+20, "valence_top_at": "near k = (0.37, 0.5, 0.15)", "distance_to_the_next_valence_band_of_its_spin_eV": 0.32, "distance_to_the_valence_top_of_the_other_spin_eV": 0.87}, "ground_state": {"method": "r²SCAN+U+rVV10", "program": "dft", "energy_above_hull_meV_per_atom": 34, "magnetic_order": "ferromagnetic", "kind_of_order_is_decided_in_this_method": false}, "notes_on_the_results": {"notes": ["Electrons, whose edge lies at the zone-boundary point k = (0, 0.5, 0): 12.2 mₑ along b, 22.9 along [101] and 180 at 2° from [10−1], with a harmonic mean of 22.8. Their density-of-states mass, that of one band with both spins which would hold as many carriers as all their valleys do, is 8.58 mₑ. At the edge's own wavevector, the next band of its spin lies 0.20 eV higher. Among the states within 0.1 eV of the edge, that vertical distance falls to zero. The other spin's edge lies about 0.57 eV higher.", "Holes, whose edge lies at a point near k = (0.37, 0.5, 0.15): 1.21 mₑ along b, 1.43 along [101] and 78 at 2° from [10−1], with a harmonic mean of 1.94. Their density-of-states mass, that of one band with both spins which would hold as many carriers as all their valleys do, is 2.72 mₑ. At the edge's own wavevector, the next band of its spin lies 0.47 eV lower. Among the states within 0.1 eV of the edge, that vertical distance falls to about 0.32 eV. The other spin's edge lies about 0.87 eV lower.", "HSE06 puts the valence top at zone-boundary point k = (0.5, 0.5, 0), so the holes' masses may differ from these.", "The gap of these bands, 1.23 eV, is well under HSE06's, 2.40, so their edges may be other states than the real ones, or have other shapes.", "The remaining notes are on the crystal's structure and ground state.", "The magnetic order is undecided, since the lowest states are too close to rank with confidence.", "The gap depends on the order: in r²SCAN+U+rVV10 and on the same k-points, another state, with opposed spins and no net moment, has a gap that is 0.23 eV wider."]}, "run_times": {"this_property": ["r²SCAN+U+rVV10 single point with band energies, 6 runs (12 atoms, 126 k-points, spin-polarised): from 34 s (bands at 1 k-point) to 82 s (bands at 320 k-points) on 16 vCPUs (Intel Xeon), summing to 6.4 min.", "BoltzTraP2, band interpolation and Boltzmann transport (12 atoms, 7 bands, 556 irreducible k-points): 7 s on 4 vCPUs (AMD EPYC).", "Together these used 1.7 vCPU-hours."]}}